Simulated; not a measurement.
{"formula": "AgTiVO5", "space_group": "C2/c", "property": "Bader charges", "method": {"name": "r²SCAN, with Bader's analysis of the density", "program": "our DFT code", "known_error": "In our tests on over 100 crystals, our DFT code's and VASP's mean charges of an element differed by 0.01 e in the median, and by about 0.3 e at most, in perchlorates, where our DFT code's match a calculation with all the electrons."}, "notes": ["A Bader charge is not an oxidation state: in a salt it's usually smaller, and in an alloy it also counts how the atoms share the space.", "Our own script averages the atoms' charges, and gives any maximum of the density on a bond between two like atoms of a non-metal or metalloid to those atoms.", "The remaining notes are on the crystal's structure and ground state.", "r²SCAN puts Cu's and Ag's filled d levels too high, so such a compound's gap is typically 0.8 to 1.5 eV too narrow, and can close."], "values": {"mean_charges_e": {"Ag": 0.77, "Ti": 2.39, "V": 2.28, "O": -1.09}, "mean_basin_volumes_Å3": {"Ag": 18.2, "Ti": 6.9, "V": 7.4, "O": 13.6}}, "structure": {"cell": {"a": 6.849, "b": 8.91, "c": 7.201, "beta": 113.61}, "sites": [["Ag", "4e", 0, 0.3223, 0.25], ["Ti", "4a", 0, 0, 0], ["V", "4e", 0, 0.6787, 0.25], ["O", "4e", 0, 0.061, 0.25], ["O", "8f", 0.0977, 0.2067, 0.6161], ["O", "8f", 0.1994, 0.4328, 0.9123]], "relaxed_in": "r²SCAN", "starting_structure": "a calculated one from the Alexandria database"}, "ground_state": {"method": "r²SCAN", "program": "our DFT code", "energy_above_hull_meV_per_atom": 27, "magnetic_order": "none"}, "run_times": {"this_property": ["Our DFT code, r²SCAN single point with Bader charges (16 atoms, 245 k-points): 11 s on 16 vCPUs (AMD EPYC)."]}}